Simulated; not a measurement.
{"formula": "AlB2", "space_group": "P6/mmm", "property": "barrier to an atom's migration", "of": {"atom": "B", "mechanism": "vacancy", "path": "the easiest"}, "method": {"name": "r²SCAN in a supercell, on paths from nudged elastic bands in the learned potential PET-MAD", "program": "The DFT code, with UPET 0.3.1 and ASE 3.30 for the paths"}, "notes": ["The barrier is the least energy, above the lowest form of one isolated vacancy, at which the hops that were found join into an endless path. The energy to make the vacancy, its binding to other defects, and zero-point motion are left out.", "The supercell has 81 atoms and repeats every 9.0 Å, with the crystal's lattice held. The vacancy is neutral, since the crystal is a metal.", "The potential's own figures and the size corrections come from structures that the learned potential PET-MAD relaxed and DFT didn't. The potential was trained on r²SCAN.", "Each energy has its own size correction, for the strain between the defect and its periodic copies, which the potential finds in a cell of 243 atoms.", "The search follows a limited number of forms and hops, and can miss a lower path.", "Fixed settings of the search for hops, unless a run says otherwise: BFGS relaxes the defect's forms to 0.015 eV/Å or for 150 steps, whichever comes first. Each hop is first relaxed halfway along, in up to 5 of the roomiest ways past the atoms in between. Only hops that may bear on a barrier, and a few more, get a band, by one of those ways. Another way gets one only if its middle lies below that band's top, so a lower way can be missed. A band starts with 5 to 9 images between its ends, and has springs of 1 eV/Å² and the improved tangent. FIRE moves it to 0.3 eV/Å or for 25 steps, and then, with its top image climbing and looser limits for the others, to 0.04 eV/Å or for 80 steps. A band that passes a resting place is split there. A top image that hasn't settled is then moved on its own, by BFGS. A hop is given up if its ends relax to other places, if over 0.12 eV/Å is left on its top image, or if an atom jumps over 2.2 Å between images. In a larger cell BFGS relaxes each form and saddle to 0.01 eV/Å or for 110 steps, with a saddle kept from moving along its band. Any band still running 120 minutes into the search is stopped, and so is any relaxation at 180 minutes.", "Fixed settings of DFT's correction of a hop: it takes up to 10 quasi-Newton steps, which start from the potential's force constants and move no atom over 0.2 Å. They end once the next is predicted to change the energy by under 0.02 eV, or 0.06 after the last that is allowed, and that change is added. A saddle whose first forces reach 0.15 eV/Å (rms) is also tested by a step off it, if any step is left."], "structure": {"cell": {"a": 2.993, "c": 3.269}, "sites": [["Al", "1a", 0, 0, 0], ["B", "2d", "1/3", "2/3", 0.5]], "relaxed_in": "r²SCAN", "starting_structure": "a calculated one from the Materials Project"}, "values": {"barrier_eV": 1.92, "path_crosses_the_crystal": "in the ab plane", "hops_calculated_in_DFT": [{"between": "two B sites", "length_Å": 1.73, "direction": "along ⟨1 −1 0⟩", "saddle_above_the_lowest_form_eV": 1.92}], "neighbours_of_the_moving_atom": {"at_the_limiting_saddle": "2 B at 1.80 to 2.05 Å and 4 Al at 2.11 to 2.21 Å", "nearest_other_atom_there": "B at 2.55 Å", "nearest_B_there_had_they_not_moved": "1.93 to 2.25 Å", "nearest_B_when_it_is_on_its_lattice_site": "3 at 1.73 Å"}, "size_correction_in_the_barrier_eV": 0.25, "by_the_learned_potential_alone": {"barrier_eV": 1.87, "energies_along_the_limiting_hop_without_size_correction_eV": [0.0, 0.61, 1.51, 1.62, 1.51, 0.59, 0.01], "limiting_hop_bows_by_Å": 0.3}}, "ground_state": {"method": "r²SCAN", "program": "dft", "energy_above_hull_meV_per_atom": 18, "magnetic_order": "none"}, "notes_on_the_results": {"notes": ["On the potential's vacancy and saddle, r²SCAN found forces of 0.22 eV/Å (rms). Relaxing them in r²SCAN moved atoms by up to 0.19 Å. That took 2 steps for the vacancy and 9 steps for the saddle.", "Of 5 candidate hops, the potential has a finished band for each. With no correction for the cell's size, it has the limiting hop's top at 1.62 eV. The lowest hops that this calculation left to the potential are one of 3.46 Å along ⟨1 −1 0⟩, with its top at 4.09 eV; one of 4.43 Å along ⟨101⟩, at 4.65 eV; one of 3.27 Å along c, at 4.71 eV.", "Joining hops into one network in all three directions takes 4.61 eV, by a calculation that rests partly on structures which only the potential relaxed.", "In the supercell the potential has 1.62 eV for the saddle that limits its own easiest path, and on the same structures, with no atom moved, a second potential, PET-OMat, has 1.27 eV."]}, "run_times": {"this_property": ["The learned potential PET-MAD, relaxations and nudged elastic bands for a vacancy's hops, then single points of the smaller cell in PET-OMat (80 atoms, at least 5 paths, minima and saddles relaxed again with 242 atoms): 17 min on 16 vCPUs (AMD EPYC).", "The learned potential PET-MAD, finite-difference Hessian to precondition DFT's steps, 2 runs (80 atoms): 87 to 90 s each on 4 vCPUs (AMD EPYC).", "r²SCAN single point, 13 runs (80 atoms, 5×5×5 k-mesh): 22 to 95 s each on 16 vCPUs (AMD EPYC), summing to 14 min.", "Together these used 8.6 vCPU-hours."]}}